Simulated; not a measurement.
{"formula": "Pd12In3Al", "space_group": "P4/mmm", "property": "optical response and colour of a metal", "method": {"name": "r²SCAN", "program": "dft", "known_error": "In our tests on 21 metals, its reflectance near 633 nm missed the measured one by 4 percentage points in the median, but by 19 to 28 in copper, TiN and AuAl₂, and in an earlier test by 38 in VN."}, "notes": ["The spectrum is that of independent particles, without local fields or spin–orbit coupling. The free electrons' damping isn't calculated, but taken as 0.1 eV. The transitions between bands are smeared by 0.1 eV, and their lifetimes, which would smooth peaks and dips, are left out.", "A reflectance is a flat surface's at normal incidence, and the colour is that of its mirror reflection in daylight. They and ε are means over polarisations. The film is free-standing and has that mean ε, and the sunlight is AM1.5G. The sphere is far smaller than the wavelength, and a value for a range is a mean over photon energy.", "The lowest plasmon is taken as the first energy at which ε₁ rises through zero with an ε₂ under 2, or under 5 if that zero is sharp."], "structure": {"cell": {"a": 3.981, "c": 15.769}, "sites": [["Pd", "1a", 0, 0, 0], ["Pd", "1b", 0, 0, 0.5], ["Pd", "2g", 0, 0, 0.2559], ["Pd", "4i", 0, 0.5, 0.1278], ["Pd", "4i", 0, 0.5, 0.3838], ["In", "1c", 0.5, 0.5, 0], ["In", "2h", 0.5, 0.5, 0.2547], ["Al", "1d", 0.5, 0.5, 0.5]], "relaxed_in": "r²SCAN", "starting_structure": "a calculated one from the Alexandria database"}, "values": {"unscreened_plasma_energy_of_free_electrons_eV": 4.96, "least_unscreened_plasma_energy_over_polarisations_eV": 4.74, "polarisation_of_plasmon_and_onset": "none, as they are those of the mean ε", "lowest_plasmon_eV": null, "interband_onset_eV": null, "reflectance_percent": {"450 nm": 59, "550 nm": 68, "633 nm": 67, "650 nm": 66}, "permittivity_at_633_nm": {"ε1": -9.9, "ε2": 32}, "interband_ε2": {"0.5 eV": 32, "0.75 eV": 23, "1 eV": 25, "1.25 eV": 23, "1.5 eV": 30, "2 eV": 30, "3 eV": 11, "5 eV": 5.4}, "plasmonic_quality_−ε1/ε2_at_633_nm": 0.31, "colour_CIELAB": {"L*": 86, "a*": -2, "b*": 6, "C*": 7}, "sunlight_absorbed_by_an_opaque_piece_percent": 36, "daylight_through_a_10_nm_film_percent": 19, "width_of_hyperbolic_range_eV": 0.0, "absorption_of_a_small_sphere_in_water_um2_per_um3": {"400 to 700 nm": 16, "700 to 1350 nm": 4.7}, "mean_interband_ε2_from_800_to_2500_nm": 25}, "ground_state": {"method": "r²SCAN", "program": "dft", "energy_above_hull_meV_per_atom": 36, "magnetic_order": "none"}, "notes_on_the_results": {"notes": ["The free electrons' plasma energy is 4.96 eV (5.1 across c and 4.7 along c). The mean ε₁ first rises through zero at 1.22 eV, but with an ε₂ of 24 that is too damped to count as a plasmon. The mean ε has no plasmon up to 24 eV.", "Up to 8 eV, the mean ε₂ of the transitions between bands has a local peak of 35 at 1.7 eV. It is already over 1 at 0.3 eV, the lowest energy that is looked at, so no onset is given.", "Between 0.5 and 5 eV, a small sphere of it in water absorbs with its most prominent peak at 3.95 eV, where its cross-section for each volume is 67 μm² per μm³ and ε is −2.3 + 5.9i for the polarisation that absorbs most. By 5 eV that cross-section has risen further, to 90. The sphere's plasmon needs ε₁ near −3.5 and a small ε₂.", "From 6.83 eV to 7.00 eV, ε₁ is negative for one polarisation and positive for another. But to count as hyperbolic it has to be larger in size than ε₂ in both, and no such range is 0.05 eV wide. Within that stretch it comes nearest at 6.88 eV, where ε is 0.06 + 3.8i across c and −0.04 + 3.8i along c."]}, "run_times": {"this_property": ["r²SCAN single point with independent-particle optics (16 atoms, 256 k-points, 128-point k-mesh for the optics, 267 bands, k·p interpolation between the k-points): 3.5 min on 4 vCPUs (AMD EPYC)."]}}